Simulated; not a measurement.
{"series": "A free film of a compound in the phase polar orthorhombic (Pca2₁) with (111) faces, 8 layers of cations thick, at its crystal's own lattice, with 1 × (OH⁻ added on the polarisation's positive face and H⁺ added on its negative one) in the cell", "what_changes": "the compound", "about": "These values are gathered from the members' own records, and the series may have further members that aren't given here. A pair of members is compared in the methods that have both. The methods disagree on it if two put it in opposite orders, each by more than any stated margin, and it's otherwise too close to tell if one is within that margin. Signs are counted likewise. A percentage is null where the mean size is within the margin. Agreement between methods doesn't show that they're right.", "quantities": [{"quantity": "the mean surface energy of its two faces, against free H2O at 0 K, in J/m²", "methods_and_checks": ["Single points, in VASP unless another code is named, on r²SCAN+rVV10 structures that the learned potential PET-MAD searched, at 0 K with static nuclei. One-shot HSE06 is HSE06's energy and levels on r²SCAN+rVV10's orbitals, without self-consistency. It hasn't been checked against measurements. A search with twice the effort, from another seed, found a lower form, by over 0.02 J/m², in 3 of 34 films with an ending or moved ions that keep their phase. The largest gain was 0.09 J/m², or 8% of their mean surface energy. The records give the forms so found, but a film with no such start may have missed as much."], "members": [{"member": "HfO2", "r²SCAN+rVV10": 1.284, "r²SCAN": 1.06, "PBEsol": 0.999, "LDA": 1.171, "one-shot HSE06": 0.97}, {"member": "ZrO2", "r²SCAN+rVV10": 1.167, "r²SCAN": 0.963, "PBEsol": 0.931, "LDA": 1.097, "one-shot HSE06": 0.917}, {"member": "Hf0.5Zr0.5O2", "r²SCAN+rVV10": 1.227, "r²SCAN": 1.014, "PBEsol": 0.966, "LDA": 1.135, "one-shot HSE06": 0.951}], "agreement": {"margin": 0.02, "all methods": {"on_each_member's_sign": {"agree": 3, "disagree": 0}, "on_each_pair's_order": {"agree": 2, "disagree": 0, "too_close_to_tell": 1}}, "r²SCAN against r²SCAN+rVV10": {"on_each_member's_sign": {"agree": 3, "disagree": 0}, "on_each_pair's_order": {"agree": 3, "disagree": 0}, "mean_difference": -0.214, "mean_absolute_difference_as_percent_of_the_mean_size": 17.4, "mean_absolute_difference_in_changes_between_members_as_percent_of_their_mean_size": 17.1}, "PBEsol against r²SCAN+rVV10": {"on_each_member's_sign": {"agree": 3, "disagree": 0}, "on_each_pair's_order": {"agree": 3, "disagree": 0}, "mean_difference": -0.261, "mean_absolute_difference_as_percent_of_the_mean_size": 21.3, "mean_absolute_difference_in_changes_between_members_as_percent_of_their_mean_size": 41.9}, "LDA against r²SCAN+rVV10": {"on_each_member's_sign": {"agree": 3, "disagree": 0}, "on_each_pair's_order": {"agree": 3, "disagree": 0}, "mean_difference": -0.0917, "mean_absolute_difference_as_percent_of_the_mean_size": 7.5, "mean_absolute_difference_in_changes_between_members_as_percent_of_their_mean_size": 36.8}, "one-shot HSE06 against r²SCAN+rVV10": {"on_each_member's_sign": {"agree": 3, "disagree": 0}, "on_each_pair's_order": {"agree": 2, "disagree": 0, "too_close_to_tell": 1}, "mean_difference": -0.28, "mean_absolute_difference_as_percent_of_the_mean_size": 22.8, "mean_absolute_difference_in_changes_between_members_as_percent_of_their_mean_size": 54.7}}}, {"quantity": "the film's energy over the compound's usual crystal, against free H2O at 0 K, in meV per cation", "methods_and_checks": ["Single points, in VASP unless another code is named, on r²SCAN+rVV10 structures that the learned potential PET-MAD searched, at 0 K with static nuclei. One-shot HSE06 is HSE06's energy and levels on r²SCAN+rVV10's orbitals, without self-consistency. It hasn't been checked against measurements. A search with twice the effort, from another seed, found a lower form, by over 0.02 J/m², in 3 of 34 films with an ending or moved ions that keep their phase. The largest gain was 0.09 J/m², or 8% of their mean surface energy. The records give the forms so found, but a film with no such start may have missed as much."], "members": [{"member": "HfO2", "r²SCAN+rVV10": 269.9, "r²SCAN": 247.5, "PBEsol": 235.0, "LDA": 253.8, "one-shot HSE06": 241.7}, {"member": "ZrO2", "r²SCAN+rVV10": 243.1, "r²SCAN": 221.9, "PBEsol": 218.5, "LDA": 236.0, "one-shot HSE06": 226.0}, {"member": "Hf0.5Zr0.5O2", "r²SCAN+rVV10": 256.0, "r²SCAN": 234.2, "PBEsol": 226.3, "LDA": 244.2, "one-shot HSE06": 234.5}], "agreement": {"margin": 3.0, "all methods": {"on_each_member's_sign": {"agree": 3, "disagree": 0}, "on_each_pair's_order": {"agree": 3, "disagree": 0}}, "r²SCAN against r²SCAN+rVV10": {"on_each_member's_sign": {"agree": 3, "disagree": 0}, "on_each_pair's_order": {"agree": 3, "disagree": 0}, "mean_difference": -21.8, "mean_absolute_difference_as_percent_of_the_mean_size": 8.5, "mean_absolute_difference_in_changes_between_members_as_percent_of_their_mean_size": 4.5}, "PBEsol against r²SCAN+rVV10": {"on_each_member's_sign": {"agree": 3, "disagree": 0}, "on_each_pair's_order": {"agree": 3, "disagree": 0}, "mean_difference": -29.7, "mean_absolute_difference_as_percent_of_the_mean_size": 11.6, "mean_absolute_difference_in_changes_between_members_as_percent_of_their_mean_size": 38.4}, "LDA against r²SCAN+rVV10": {"on_each_member's_sign": {"agree": 3, "disagree": 0}, "on_each_pair's_order": {"agree": 3, "disagree": 0}, "mean_difference": -11.7, "mean_absolute_difference_as_percent_of_the_mean_size": 4.6, "mean_absolute_difference_in_changes_between_members_as_percent_of_their_mean_size": 33.6}, "one-shot HSE06 against r²SCAN+rVV10": {"on_each_member's_sign": {"agree": 3, "disagree": 0}, "on_each_pair's_order": {"agree": 3, "disagree": 0}, "mean_difference": -22.3, "mean_absolute_difference_as_percent_of_the_mean_size": 8.7, "mean_absolute_difference_in_changes_between_members_as_percent_of_their_mean_size": 41.4}}}, {"quantity": "the film's gap, in eV", "methods_and_checks": ["Single points, in VASP unless another code is named, on r²SCAN+rVV10 structures that the learned potential PET-MAD searched, at 0 K with static nuclei. One-shot HSE06 is HSE06's energy and levels on r²SCAN+rVV10's orbitals, without self-consistency. The crystals' ionisation energies in HSE06, one-shot or self-consistent, against 9 from photoemission on oxides and GaN: 7% off on average (our mark is 10%), and 3 are too large in size; the changes between them are 71% off (mark 50%), and 24 of 27 go the right way. This missed our marks. A search with twice the effort, from another seed, found a lower form, by over 0.02 J/m², in 3 of 34 films with an ending or moved ions that keep their phase. The largest gain was 0.09 J/m², or 8% of their mean surface energy. The records give the forms so found, but a film with no such start may have missed as much. With hydrogen on the faces, the levels depend on which of several nearly tied arrangements is lowest. In 33 of our first 94 watered films with several forms, those within 0.1 eV of each other differed by over 0.5 eV in the vacuum's step, and by up to 1.9 eV, or 30% of an ionisation energy. One-shot gaps are wider than self-consistent ones by 10% in TiO2, 32% in CeO2, and within 5% of them in our other compounds that had both."], "members": [{"member": "HfO2", "r²SCAN+rVV10": 4.26, "one-shot HSE06": 5.52}, {"member": "ZrO2", "r²SCAN+rVV10": 3.97, "one-shot HSE06": 5.21}, {"member": "Hf0.5Zr0.5O2", "r²SCAN+rVV10": 3.9, "one-shot HSE06": 5.14}], "agreement": {"margin": 0.05, "one-shot HSE06 against r²SCAN+rVV10": {"on_each_member's_sign": {"agree": 3, "disagree": 0}, "on_each_pair's_order": {"agree": 3, "disagree": 0}, "mean_difference": 1.25, "mean_absolute_difference_as_percent_of_the_mean_size": 30.8, "mean_absolute_difference_in_changes_between_members_as_percent_of_their_mean_size": 5.6}}}, {"quantity": "the crystal's ionisation energy through the film's faces, as their mean, in eV", "methods_and_checks": ["Single points, in VASP unless another code is named, on r²SCAN+rVV10 structures that the learned potential PET-MAD searched, at 0 K with static nuclei. One-shot HSE06 is HSE06's energy and levels on r²SCAN+rVV10's orbitals, without self-consistency. The crystals' ionisation energies in HSE06, one-shot or self-consistent, against 9 from photoemission on oxides and GaN: 7% off on average (our mark is 10%), and 3 are too large in size; the changes between them are 71% off (mark 50%), and 24 of 27 go the right way. This missed our marks. A search with twice the effort, from another seed, found a lower form, by over 0.02 J/m², in 3 of 34 films with an ending or moved ions that keep their phase. The largest gain was 0.09 J/m², or 8% of their mean surface energy. The records give the forms so found, but a film with no such start may have missed as much. With hydrogen on the faces, the levels depend on which of several nearly tied arrangements is lowest. In 33 of our first 94 watered films with several forms, those within 0.1 eV of each other differed by over 0.5 eV in the vacuum's step, and by up to 1.9 eV, or 30% of an ionisation energy. One-shot gaps are wider than self-consistent ones by 10% in TiO2, 32% in CeO2, and within 5% of them in our other compounds that had both."], "members": [{"member": "HfO2", "r²SCAN+rVV10": 6.77, "one-shot HSE06": 7.53}, {"member": "ZrO2", "r²SCAN+rVV10": 6.66, "one-shot HSE06": 7.4}, {"member": "Hf0.5Zr0.5O2", "r²SCAN+rVV10": 6.69, "one-shot HSE06": 7.44}], "agreement": {"margin": 0.05, "one-shot HSE06 against r²SCAN+rVV10": {"on_each_member's_sign": {"agree": 3, "disagree": 0}, "on_each_pair's_order": {"agree": 2, "disagree": 0, "too_close_to_tell": 1}, "mean_difference": 0.75, "mean_absolute_difference_as_percent_of_the_mean_size": 11.2, "mean_absolute_difference_in_changes_between_members_as_percent_of_their_mean_size": 18.2}}}, {"quantity": "the energy of the change from the bare film, against free H2O at 0 K, in eV for each pair of charges", "methods_and_checks": ["Single points, in VASP unless another code is named, on r²SCAN+rVV10 structures that the learned potential PET-MAD searched, at 0 K with static nuclei. One-shot HSE06 is HSE06's energy and levels on r²SCAN+rVV10's orbitals, without self-consistency. It hasn't been checked against measurements. A search with twice the effort, from another seed, found a lower form, by over 0.02 J/m², in 3 of 34 films with an ending or moved ions that keep their phase. The largest gain was 0.09 J/m², or 8% of their mean surface energy. The records give the forms so found, but a film with no such start may have missed as much."], "members": [{"member": "HfO2", "r²SCAN+rVV10": -3.346, "r²SCAN": -3.082, "PBEsol": -2.991, "LDA": -3.448, "one-shot HSE06": -2.714}, {"member": "ZrO2", "r²SCAN+rVV10": -2.934, "r²SCAN": -2.676, "PBEsol": -2.55, "LDA": -3.025, "one-shot HSE06": -2.307}, {"member": "Hf0.5Zr0.5O2", "r²SCAN+rVV10": -2.999, "r²SCAN": -2.75, "PBEsol": -2.678, "LDA": -3.112, "one-shot HSE06": -2.397}], "agreement": {"margin": 0.03, "all methods": {"on_each_member's_sign": {"agree": 3, "disagree": 0}, "on_each_pair's_order": {"agree": 3, "disagree": 0}}, "r²SCAN against r²SCAN+rVV10": {"on_each_member's_sign": {"agree": 3, "disagree": 0}, "on_each_pair's_order": {"agree": 3, "disagree": 0}, "mean_difference": 0.257, "mean_absolute_difference_as_percent_of_the_mean_size": 8.3, "mean_absolute_difference_in_changes_between_members_as_percent_of_their_mean_size": 3.6}, "PBEsol against r²SCAN+rVV10": {"on_each_member's_sign": {"agree": 3, "disagree": 0}, "on_each_pair's_order": {"agree": 3, "disagree": 0}, "mean_difference": 0.353, "mean_absolute_difference_as_percent_of_the_mean_size": 11.4, "mean_absolute_difference_in_changes_between_members_as_percent_of_their_mean_size": 15.3}, "LDA against r²SCAN+rVV10": {"on_each_member's_sign": {"agree": 3, "disagree": 0}, "on_each_pair's_order": {"agree": 3, "disagree": 0}, "mean_difference": -0.102, "mean_absolute_difference_as_percent_of_the_mean_size": 3.3, "mean_absolute_difference_in_changes_between_members_as_percent_of_their_mean_size": 5.3}, "one-shot HSE06 against r²SCAN+rVV10": {"on_each_member's_sign": {"agree": 3, "disagree": 0}, "on_each_pair's_order": {"agree": 3, "disagree": 0}, "mean_difference": 0.62, "mean_absolute_difference_as_percent_of_the_mean_size": 20.1, "mean_absolute_difference_in_changes_between_members_as_percent_of_their_mean_size": 7.3}}}, {"quantity": "the mean surface stress, in N/m", "methods_and_checks": ["Single points, in VASP unless another code is named, on r²SCAN+rVV10 structures that the learned potential PET-MAD searched, at 0 K with static nuclei. One-shot HSE06 is HSE06's energy and levels on r²SCAN+rVV10's orbitals, without self-consistency. It hasn't been checked against measurements. A search with twice the effort, from another seed, found a lower form, by over 0.02 J/m², in 3 of 34 films with an ending or moved ions that keep their phase. The largest gain was 0.09 J/m², or 8% of their mean surface energy. The records give the forms so found, but a film with no such start may have missed as much."], "members": [{"member": "HfO2", "r²SCAN+rVV10": 4.38}, {"member": "ZrO2", "r²SCAN+rVV10": 3.97}, {"member": "Hf0.5Zr0.5O2", "r²SCAN+rVV10": 4.18}]}, {"quantity": "the vacuum's level beside the polarisation's negative face, over that beside its positive one, in eV", "methods_and_checks": ["Single points, in VASP unless another code is named, on r²SCAN+rVV10 structures that the learned potential PET-MAD searched, at 0 K with static nuclei. One-shot HSE06 is HSE06's energy and levels on r²SCAN+rVV10's orbitals, without self-consistency. It hasn't been checked against measurements. A search with twice the effort, from another seed, found a lower form, by over 0.02 J/m², in 3 of 34 films with an ending or moved ions that keep their phase. The largest gain was 0.09 J/m², or 8% of their mean surface energy. The records give the forms so found, but a film with no such start may have missed as much. With hydrogen on the faces, the levels depend on which of several nearly tied arrangements is lowest. In 33 of our first 94 watered films with several forms, those within 0.1 eV of each other differed by over 0.5 eV in the vacuum's step, and by up to 1.9 eV, or 30% of an ionisation energy."], "members": [{"member": "HfO2", "r²SCAN+rVV10": -0.7, "r²SCAN": -0.7, "PBEsol": -0.65, "LDA": -0.62}, {"member": "ZrO2", "r²SCAN+rVV10": -0.54, "r²SCAN": -0.54, "PBEsol": -0.49, "LDA": -0.49}, {"member": "Hf0.5Zr0.5O2", "r²SCAN+rVV10": -0.79, "r²SCAN": -0.8, "PBEsol": -0.72, "LDA": -0.71}], "agreement": {"margin": 0.05, "all methods": {"on_each_member's_sign": {"agree": 3, "disagree": 0}, "on_each_pair's_order": {"agree": 3, "disagree": 0}}, "r²SCAN against r²SCAN+rVV10": {"on_each_member's_sign": {"agree": 3, "disagree": 0}, "on_each_pair's_order": {"agree": 3, "disagree": 0}, "mean_difference": -0.00333, "mean_absolute_difference_as_percent_of_the_mean_size": 0.5, "mean_absolute_difference_in_changes_between_members_as_percent_of_their_mean_size": 4.0}, "PBEsol against r²SCAN+rVV10": {"on_each_member's_sign": {"agree": 3, "disagree": 0}, "on_each_pair's_order": {"agree": 3, "disagree": 0}, "mean_difference": 0.0567, "mean_absolute_difference_as_percent_of_the_mean_size": 8.4, "mean_absolute_difference_in_changes_between_members_as_percent_of_their_mean_size": 8.0}, "LDA against r²SCAN+rVV10": {"on_each_member's_sign": {"agree": 3, "disagree": 0}, "on_each_pair's_order": {"agree": 3, "disagree": 0}, "mean_difference": 0.07, "mean_absolute_difference_as_percent_of_the_mean_size": 10.3, "mean_absolute_difference_in_changes_between_members_as_percent_of_their_mean_size": 12.0}}}, {"quantity": "the polar shift in the film's middle, as a percentage of the crystal's", "methods_and_checks": ["Single points, in VASP unless another code is named, on r²SCAN+rVV10 structures that the learned potential PET-MAD searched, at 0 K with static nuclei. One-shot HSE06 is HSE06's energy and levels on r²SCAN+rVV10's orbitals, without self-consistency. It hasn't been checked against measurements. A search with twice the effort, from another seed, found a lower form, by over 0.02 J/m², in 3 of 34 films with an ending or moved ions that keep their phase. The largest gain was 0.09 J/m², or 8% of their mean surface energy. The records give the forms so found, but a film with no such start may have missed as much. With hydrogen on the faces, the levels depend on which of several nearly tied arrangements is lowest. In 33 of our first 94 watered films with several forms, those within 0.1 eV of each other differed by over 0.5 eV in the vacuum's step, and by up to 1.9 eV, or 30% of an ionisation energy."], "members": [{"member": "HfO2", "r²SCAN+rVV10": 103.0}, {"member": "ZrO2", "r²SCAN+rVV10": 103.0}, {"member": "Hf0.5Zr0.5O2", "r²SCAN+rVV10": 104.0}]}]}